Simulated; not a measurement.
{"formula": "FeSb2F12", "space_group": "P-1", "property": "Mössbauer parameters", "of": {"nucleus": "121Sb"}, "method": {"name": "r²SCAN+rVV10", "program": "dft", "known_error": "In our tests its isomer shifts missed 16 measured ones by 0.5 mm/s on average, and its quadrupole couplings missed 83 measured ones of various elements, three of them Sb's, by 10% in the median."}, "notes": ["The parameters are for atoms at rest. Velocities are for the γ ray of 37.13 keV. They are calculated without the U, on the structure and in the magnetic order that r²SCAN+U+rVV10 gave. The coupling is eQVzz, for the ground level's tabulated quadrupole moment Q of −543 mb (Stone, IAEA, INDC(NDS)-0833, 2021).", "The hyperfine field rests on the calculated magnetic order, leaves out its orbital and dipolar parts, and isn't given as a value. At Sb in Pd₂MnSb it was 15% too large (Phys. Rev. C 13, OSTI 7362589).", "The isomer shift is against InSb, from the density at the nucleus by a straight line that is fitted to the measured shifts of 16 sites. In our tests that line put InSb itself at +0.47 mm/s, and not at zero. How well it ranks similar crystals hasn't been tested.", "Spin–orbit coupling is left out, which can move the gradients at and beside Sb. In our tests it moved some heavy elements' by next to nothing, and Bi's in Bi₂Se₃ by over half.", "The gradients are those of the magnetic state, whose order, uneven filling of the orbitals or slight distortion can give a site a gradient or an asymmetry that the structure's symmetry forbids.", "The remaining notes are on the crystal's structure and ground state.", "In our tests on five chlorides and bromides, the gap in r²SCAN with a U was up to 1.5 eV too narrow. We have tested no fluoride, whose gap may be several eV too narrow.", "r²SCAN+U+rVV10 can choose the wrong magnetic order, or give one to a crystal that really has none."], "caution": "The crystal's structure or ground state is in some doubt; see the notes after the results.", "values": {"sites": {"Sb": {"isomer_shift_mm_per_s": 9.65, "quadrupole_coupling_mm_per_s": -2.19, "Vzz_1e21_V_per_m2": 5.01, "asymmetry": 0.26, "Vzz_axis": "at 62° to its shortest bond (to F)", "contact_hyperfine_field_T": null}}}, "structure": {"cell": {"a": 4.954, "b": 5.42, "c": 8.497, "alpha": 74.9, "beta": 90.57, "gamma": 63.67}, "sites": [["Fe", "1a", 0, 0, 0], ["Sb", "2i", 0.2622, 0.5118, 0.7313], ["F", "2i", 0.0329, 0.2579, 0.4511], ["F", "2i", 0.0056, 0.728, 0.8706], ["F", "2i", 0.0637, 0.2715, 0.7947], ["F", "2i", 0.4665, 0.7392, 0.0618], ["F", "2i", 0.464, 0.7404, 0.3708], ["F", "2i", 0.4546, 0.7427, 0.7151]], "relaxed_in": "r²SCAN+U+rVV10 (U = 2.5 eV on Fe)", "starting_structure": "a guess, made by putting other elements into another crystal's structure, and relaxing or resizing it with learned potentials"}, "ground_state": {"method": "r²SCAN+U+rVV10", "program": "dft", "energy_above_hull_meV_per_atom": 0, "magnetic_order": "antiferromagnetic"}, "notes_on_the_results": {"notes": ["At Sb the calculation gives a contact hyperfine field of size 1.2 T.", "By Löwdin's projections, Sb's valence shell holds 0.88 s and 1.45 p electrons, of which the p orbital along the axis of Vzz holds 0.48 electrons, and the two across it 0.49 each on average. These counts move charge from anions to cations, so they compare only between sites with like neighbours, and to about 0.03 electron. In our tests an imbalance of under 0.2 electron followed the gradient poorly. In a few test crystals an s electron was worth about −19 mm/s of shift, and a p electron +1.", "The remaining notes are on the crystal's structure and ground state.", "The electrons with a U may settle in several states, and this is the lowest that a search found in this cell."]}, "run_times": {"this_property": ["r²SCAN+rVV10 single point, 3 runs (30 atoms, spin-polarised): from 56 s (30 k-points) to 3.3 min (120 k-points) on 16 vCPUs (AMD EPYC), summing to 6.8 min.", "r²SCAN+rVV10 single point with electric field gradients (30 atoms, 120 k-points, spin-polarised): 2.2 min on 16 vCPUs (AMD EPYC).", "Together these used 2.4 vCPU-hours."]}}